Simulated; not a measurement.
{"formula": "SrBiNpO6", "space_group": "P-31c", "property": "Bader charges", "method": {"name": "r²SCAN, with Bader's analysis of the density", "program": "our DFT code", "known_error": "In our tests on over 100 crystals, our DFT code's and VASP's mean charges of an element differed by 0.01 e in the median, and by about 0.3 e at most, in perchlorates, where our DFT code's match a calculation with all the electrons."}, "notes": ["A Bader charge is not an oxidation state: in a salt it's usually smaller, and in an alloy it also counts how the atoms share the space.", "Our own script averages the atoms' charges, and gives any maximum of the density on a bond between two like atoms of a non-metal or metalloid to those atoms.", "The values leave out spin–orbit coupling.", "The remaining notes are on the crystal's structure and ground state.", "Where empty 5f levels set the gap, that in r²SCAN can be far narrower than a hybrid functional's, and we haven't tested it against measurement.", "With spin–orbit coupling a gap in r²SCAN is usually too narrow, so it needn't be nearer the real one than the gap without."], "structure": {"cell": {"a": 5.902, "c": 9.929}, "sites": [["Sr", "2b", 0, 0, 0], ["Bi", "2c", "1/3", "2/3", 0.25], ["Np", "2d", "2/3", "1/3", 0.25], ["O", "12i", 0.04, 0.383, 0.6402]], "relaxed_in": "r²SCAN", "starting_structure": "a calculated one from the Alexandria database"}, "values": {"mean_charges_e": {"Sr": 1.7, "Bi": 2.0, "Np": 2.88, "O": -1.1}, "mean_basin_volumes_Å3": {"Sr": 18.3, "Bi": 18.8, "Np": 13.4, "O": 16.5}}, "ground_state": {"method": "r²SCAN", "program": "our DFT code", "energy_above_hull_meV_per_atom": 114, "magnetic_order": "none"}, "run_times": {"this_property": ["Our DFT code, r²SCAN single point with Bader charges (18 atoms, 196 k-points): 51 s on 4 vCPUs (Intel Xeon)."]}}